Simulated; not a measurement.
{"formula": "Cs3As5O9", "space_group": "P31m", "property": "dielectric response", "method": {"name": "r²SCAN perturbation theory, at 0 K", "program": "dft", "known_error": "In our tests against measurements, in r²SCAN, electronic permittivities of main-group and closed-shell compounds were typically 4% too high (65 crystals)."}, "notes": ["The indices and the reflectance, at normal incidence, hold well below the gap and above the vibrations, and the polarisability is by Clausius and Mossotti's relation. A single permittivity is a mean over directions, and the single index and the reflectance follow from the mean electronic permittivity. The principal indices are listed lowest first, and the birefringence is their spread.", "Tensors have x along a and y in the plane of a and b, and a Born tensor is that of the atom at its site's listed position, with a row for each direction of the field. An element's sites are numbered in the structure's order.", "The listed frequencies are harmonic, at Γ and transverse, with each degenerate set given once, and a negative one is imaginary. Stability away from Γ wasn't calculated.", "The remaining notes are on the crystal's structure and ground state.", "The gap in r²SCAN is typically 20 to 30% too narrow, by our tests."], "structure": {"cell": {"a": 8.586, "c": 6.039}, "sites": [["Cs", "3c", 0.3703, 0, 0], ["As", "2b", "1/3", "2/3", 0.473], ["As", "3c", 0.7385, 0, 0.5046], ["O", "3c", 0.6822, 0, 0.2386], ["O", "6d", 0.1839, 0.7123, 0.629]], "relaxed_in": "r²SCAN", "starting_structure": "a measured one from the Crystallography Open Database"}, "values": {"static_permittivity": null, "electronic_permittivity": 2.9, "ionic_permittivity": null, "refractive_index": 1.7, "principal_refractive_indices": [1.626, 1.742, 1.742], "birefringence": 0.116, "reflectance_below_the_gap": 0.068, "electronic_polarisability_Å3_per_formula_unit": 35.7, "static_permittivity_tensor": null, "electronic_permittivity_tensor": [[3.03, 0, 0], [0, 3.03, 0], [0, 0, 2.64]], "born_charges_e": [{"site": "Cs", "mean": 1.33, "tensor": [[1.13, 0, 0], [0, 1.35, 0], [0.01, 0, 1.5]]}, {"site": "As1", "mean": 2.39, "tensor": [[2.96, -0.37, 0], [0.37, 2.96, 0], [0, 0, 1.26]]}, {"site": "As2", "mean": 2.26, "tensor": [[1.91, 0, -0.51], [0, 3.03, 0], [-0.21, 0, 1.86]]}, {"site": "O1", "mean": -1.41, "tensor": [[-1.05, 0, 0.08], [0, -1.26, 0], [-0.48, 0, -1.93]]}, {"site": "O2", "mean": -1.89, "tensor": [[-3.68, 0.61, 0.45], [-0.06, -0.85, -0.24], [-0.2, -0.05, -1.13]]}], "infrared_active_frequencies_cm-1": [39, 47, 54, 59, 69, 81, 97, 99, 122, 141, 156, 194, 225, 253, 291, 339, 346, 457, 473, 556, 562, 655, 757, 838, 852], "permittivity_that_each_adds": null, "other_optical_frequencies_cm-1": [-34, 62, 95, 150, 279, 548, 746], "highest_polar_longitudinal_frequency_cm-1": 875}, "ground_state": {"method": "r²SCAN", "program": "dft", "energy_above_hull_meV_per_atom": 0, "magnetic_order": "none"}, "notes_on_the_results": {"notes": ["The static permittivity is too unsure to count as a result. A vibration at Γ is imaginary, at 34i cm⁻¹, so in r²SCAN the crystal would distort, unless zero-point motion or heat holds it. The ions' response holds only at a minimum. Moving the atoms along the vibration at 34i cm⁻¹ would lower the space group to P3. As calculated, the static permittivity would be 7.52 in the plane of a and b and 4.94 along c, with a mean of 6.66.", "The lowest optical vibration's kinetic energy is 84% O, and the highest one's 84% O and 16% As.", "By site, the lowest vibration's kinetic energy is 83% O2."]}, "run_times": {"this_property": ["r²SCAN DFPT Γ-point phonons, permittivity and Born charges with their ground state (17 atoms, 36 k-points, further k-points of its own for the field's response): 51 s on 16 vCPUs (AMD EPYC)."]}}